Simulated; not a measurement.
{"formula": "CrVS3", "space_group": "P2_1/m", "property": "a calculation that gave no result", "of": {"calculation": "the electrons' response", "settings": {"functional": "hse06"}}, "method": {"name": "the electrons' response in HSE06, for the crystal as relaxed in r²SCAN", "program": "dft"}, "notes": ["The remaining notes are on the crystal's structure and ground state.", "r²SCAN can choose the wrong magnetic order, or give one to a crystal that really has none."], "caution": "The crystal's structure or ground state is in some doubt; see the notes after the results.", "structure": {"cell": {"a": 6.064, "b": 3.474, "c": 8.559, "beta": 104.83}, "sites": [["Cr", "2e", 0.2362, 0.25, 0.4884], ["V", "2e", 0.3805, 0.25, 0.8586], ["S", "2e", 0.5352, 0.25, 0.3413], ["S", "2e", 0.7523, 0.25, 1.0028], ["S", "2e", 0.9859, 0.25, 0.6616]], "relaxed_in": "r²SCAN", "starting_structure": "a calculated one from the Alexandria database"}, "ground_state": {"method": "r²SCAN", "program": "dft", "energy_above_hull_meV_per_atom": 11, "magnetic_order": "antiferromagnetic"}, "notes_on_the_results": {"notes": ["The electrons, or their response, did not reach self-consistency.", "The remaining notes are on the crystal's structure and ground state.", "Without a U, the gap in r²SCAN of a compound with moments on an open d shell can be several times too narrow."]}, "run_times": {"this_calculation": ["HSE06 single point (20 atoms, 24 k-points, spin-polarised): 44 s on 16 vCPUs (AMD EPYC).", "HSE06 DFPT permittivity and Born charges with their ground state, stopped by an error, 2 runs (20 atoms, 24 k-points, spin-polarised): 15 to 16 min each on 32 vCPUs (AMD EPYC).", "Together these used 17 vCPU-hours."]}}